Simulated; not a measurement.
{"formula": "In2Te2S", "space_group": "Imm2", "property": "surface energy and band edges", "of": {"face": "(1 3 0)", "termination": "In, with Te at 1.19 Å beneath it as cut"}, "method": {"name": "r²SCAN+rVV10 on a slab, with HSE06 for the band edges that are marked so", "program": "dft", "known_error": "In our tests on ten faces, ionisation energies were on average 0.4 eV off in HSE06 and 0.8 in r²SCAN, and up to 1.1 and 1.7 too low (MgO), and seven faces' affinities 0.3 and 0.4 eV off on average, and up to 0.9 and 1.2; the surface energy is untested."}, "notes": ["The band edges are the crystal's own, and leave out the face's states in the gap.", "The cut breaks 7.4 In–Te (2.81 to 2.84 Å) bonds per nm², for the two new faces together.", "The slab is bare and stoichiometric. A learned potential (PET-OMat) chose its cut and starting positions, from which r²SCAN+rVV10 relaxed it, with its middle held. A reconstruction may have been missed.", "The remaining notes are on the crystal's structure and ground state.", "The gap in r²SCAN+rVV10 is typically 20 to 30% too narrow, by our tests.", "With spin–orbit coupling a gap in r²SCAN+rVV10 is usually too narrow, so it needn't be nearer the real one than the gap without."], "caution": "Some of these results are doubtful; see the notes after them.", "structure": {"cell": {"a": 4.362, "b": 12.73, "c": 5.889}, "sites": [["In", "4d", 0, 0.1507, 0], ["Te", "4d", 0, 0.3532, 0.1906], ["S", "2a", 0, 0, 0.2505]], "relaxed_in": "r²SCAN+rVV10", "starting_structure": "a calculated one, made by putting other elements into a structure from the Materials Project or the Crystallography Open Database and relaxing it with the learned potential PET-OMat", "slab": {"atoms": 35, "thickness_A": 21.3, "surface_cell": {"a": 5.89, "b": 9.59, "gamma": 107.9}}}, "values": {"surface_energy_J_per_m2": 0.41, "ionisation_energy_eV": 6.31, "electron_affinity_eV": 4.85, "ionisation_energy_hse06_eV": 6.55, "electron_affinity_hse06_eV": 4.73, "gap_at_face_eV": 1.1, "filled_surface_states_above_valence_top_eV": 0.36, "tensile_surface_stress_averaged_over_directions_N_per_m": -0.1, "outer_atoms_move_out_from_slab_middle_A": {"In": -1.98}}, "ground_state": {"method": "r²SCAN+rVV10", "program": "dft", "energy_above_hull_meV_per_atom": 45, "magnetic_order": "none"}, "notes_on_the_results": {"notes": ["Relaxing forms new In–S bonds of 2.57 Å.", "It moves In atoms by up to 2.2 Å, so the values are of a face that has rearranged, and may no longer end as it was cut.", "The values leave out spin–orbit coupling, which takes the crystal's gap from 1.46 to 1.28 eV, and can move both band edges."]}, "run_times": {"this_property": ["The learned potential PET-OMat, first guess at the structure, which DFT may not use (5 atoms): 10 s on 4 vCPUs (AMD EPYC).", "The learned potential PET-OMat, screening and relaxations of candidate slabs, 3 runs (at most 128 atoms): from 37 s (1 face) to 4.2 min (14 faces) on 16 vCPUs (AMD EPYC), summing to 5.4 min.", "r²SCAN+rVV10 relaxation in a fixed cell, 6 runs (cell with vacuum): from 19 s (20 atoms, 9 k-points, 5 steps) to 57 s (35 atoms, 9 k-points, 7 steps) on 16 vCPUs (AMD EPYC), summing to 2.9 min.", "r²SCAN+rVV10 single point, 5 runs (cell with vacuum): from 13 s (20 atoms, 16 k-points) to 26 s (35 atoms, 16 k-points) on 16 vCPUs (AMD EPYC), summing to 90 s.", "r²SCAN+rVV10 single point, 7 runs: from 10 s (5 atoms, 96 k-points) to 32 s (20 atoms, 20 k-points, cell with vacuum) on 4 vCPUs (AMD EPYC), summing to 2.2 min.", "r²SCAN+rVV10 single point with band energies, 3 runs (cell with vacuum): from 37 s (20 atoms, 20 k-points, bands at 33 k-points) to 75 s (35 atoms, 16 k-points, bands at 18 k-points) on 16 vCPUs (AMD EPYC), summing to 2.7 min.", "r²SCAN+rVV10 single point with band energies, 2 runs (5 atoms, bands at 1 k-point): 8 s (48 k-points) and 11 s (135 k-points) on 4 vCPUs (AMD EPYC).", "HSE06 single point with band energies (5 atoms, 135 k-points, bands at 6 k-points): 23 s on 16 vCPUs (AMD EPYC).", "HSE06 single point, 3 runs (9 k-points, cell with vacuum): from 24 s (15 atoms) to 85 s (25 atoms) on 16 vCPUs (AMD EPYC), summing to 2.5 min.", "Together these used 4.3 vCPU-hours.", "These runs were for 3 cuts of its faces together."]}}